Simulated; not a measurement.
{"formula": "CsLaGe2O6", "space_group": "C2/c", "property": "refractive index and optical absorption", "method": {"name": "r²SCAN by independent particles, moved to HSE06's gap, without excitons, local fields, phonons or spin–orbit coupling", "program": "dft", "known_error": "In our tests on 54 crystals with direct gaps over 1.2 eV, it missed the refractive index measured below the gap by 3% on average, while Abbe numbers were about a quarter too high, and absorption near the edge was often only half the measured."}, "notes": ["r²SCAN misplaces the f levels of La, so the transitions from or to them are unreliable.", "The remaining notes are on the crystal's structure and ground state.", "The gap in r²SCAN is typically 20 to 30% too narrow, by our tests."], "values": {"refractive_index_at_long_wavelengths": 1.77, "electronic_permittivity": 3.13, "refractive_index_at_589_nm": 1.79, "refractive_index_at_589_nm_by_polarisation": {"at 24° from c": 1.76, "at 34° from a": 1.81, "along b": 1.81}, "birefringence_at_long_wavelengths": 0.053, "birefringence_at_589_nm": 0.057, "abbe_number": 47, "onset_of_direct_absorption_at_1_per_μm_eV": 5.75, "onset_above_band_gap_eV": 0.33, "onset_of_direct_absorption_at_10_per_μm_eV": 6.46, "direct_absorption_at_589_nm_per_μm": 0, "efficiency_of_an_ideal_solar_cell_0.5_μm_thick_by_direct_absorption_percent": 0.0}, "structure": {"cell": {"a": 10.985, "b": 10.681, "c": 5.769, "beta": 100.17}, "sites": [["Cs", "4e", 0, 0.1779, 0.25], ["La", "4e", 0, 0.621, 0.25], ["Ge", "8f", 0.2242, 0.0812, 0.8045], ["O", "8f", 0.1153, 0.4357, 0.1366], ["O", "8f", 0.1541, 0.2257, 0.7595], ["O", "8f", 0.1664, 0.0072, 0.0425]], "relaxed_in": "r²SCAN", "starting_structure": "a calculated one from the Alexandria database"}, "ground_state": {"method": "r²SCAN", "program": "dft", "energy_above_hull_meV_per_atom": 45, "magnetic_order": "none"}, "notes_on_the_results": {"notes": ["Every transition is moved up by 1.11 eV, which makes the least direct gap 5.42 eV, as in HSE06. That is also its band gap.", "The transition across r²SCAN's least direct gap, at Γ, is weak: its Kane energy 2|p|²/m is 0.39 eV, as a mean over polarisations. The first transition at that point whose mean Kane energy is 1 eV or more lies 0.80 eV higher.", "Direct absorption that is under 1 per μm, but can still matter in a thick piece, begins at the least direct gap of 5.42 eV.", "Some polarisation reaches 1 per μm at 5.50 eV, and at 6.01 eV all of them do, a spread of 0.51 eV. The first polarisation lies nearly perpendicular to the ab plane and the last along a, 83° apart.", "Up to 12 eV, the mean ε₂, smoothed by 0.1 eV, has peaks of 3.5 at 7.7 eV and 3.1 at 10.8 eV.", "The onsets share the error of HSE06's gap. In our tests on crystals other than halides to which it gave 4 to 6 eV, HSE06 missed 14 measured band gaps by 0.4 eV on average, nearly always too narrow, and 28 edges of absorption by as much, either way."]}, "run_times": {"this_property": ["HSE06 single point with band energies (20 atoms, 24 k-points, bands at 4 k-points): 45 s on 16 vCPUs (Intel Xeon).", "r²SCAN single point with independent-particle optics (20 atoms, 60 k-points, 176 bands, k·p interpolation between the k-points): 2.5 min on 4 vCPUs (Intel Xeon).", "r²SCAN single point with independent-particle optics (20 atoms, 60 k-points, 1 k-point for the optics, 62 empty bands): 52 s on 4 vCPUs (Intel Xeon).", "Together these used 25 vCPU-minutes."]}}